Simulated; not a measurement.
{"formula": "Ce3Rh2", "space_group": "R-3", "property": "relaxed structure and formation energy", "method": {"name": "r²SCAN", "program": "dft", "known_error": "On alloys and other crystals with few anions or none in our tests, it missed measured formation enthalpies by 0.05 eV per atom and volumes by 1.5% on average. Its competing phases and elements may have used any of our builds. Put on one zero, their energies agreed within 0.13 meV per atom in nine of ten, but about one magnetic run in fifty ended in another state."}, "notes": ["The hull is built from a list of measured and predicted phases of these elements, in the same method. Most of those were relaxed by a learned potential and then loosely by DFT, which in a few left the potential's cell as it was.", "In our tests the cohesive energies of 22 transition metals missed by 0.4 eV per atom on average, and a compound carries its elements' errors in proportion.", "The states at the Fermi level are averaged over about 0.1 eV.", "A label such as Ce1 counts that element's sites, in the structure's order.", "The formation energy is relative to fcc Ce and fcc Rh.", "Our list of phases has no other structure of this formula, so none was compared.", "r²SCAN leaves the 4f electron of trivalent Ce at the Fermi level, which can make an insulator a metal. A partly filled 4f shell has several states in r²SCAN, and a calculation can end in one that is up to 0.1 eV per atom above the lowest.", "r²SCAN can give a metal moments that are too large, or that the real one lacks, and can choose the wrong order.", "The moment on Ce is the spin alone, without the orbital moment, which opposes the spin and is usually larger."], "caution": "Some of these results are doubtful; see the notes after them.", "structure": {"cell": {"a": 8.729, "c": 16.853}, "sites": [["Ce", "3a", 0, 0, 0], ["Ce", "6c", 0, 0, 0.2057], ["Ce", "18f", 0.0208, 0.259, 0.5931], ["Rh", "18f", 0.0212, 0.6182, 0.5695]], "relaxed_in": "r²SCAN", "before_relaxation": {"source": "a calculated one from the Materials Project", "space_group": "R-3", "cell": {"a": 8.727, "c": 16.486}, "sites": [["Ce", "3a", 0, 0, 0], ["Ce", "6c", 0, 0, 0.2048], ["Ce", "18f", 0.0162, 0.2568, 0.5934], ["Rh", "18f", 0.0206, 0.6167, 0.5703]]}}, "values": {"formation_energy_eV_per_atom": -0.633, "energy_above_hull_meV_per_atom": 15, "cohesive_energy_eV_per_atom": 5.19, "band_gap_eV": 0.0, "states_at_fermi_level_per_eV_per_atom": 1.56, "unenhanced_sommerfeld_coefficient_mJ_per_K2_per_mol_of_atoms": 3.67, "density_g_per_cm3": 8.42, "volume_Å3_per_atom": 24.71, "magnetic_order": "antiferromagnetic", "kind_of_order_is_decided_in_this_method": false, "net_moment_μB_per_formula_unit": 0.0, "dimensions_of_bonding": 3, "is_polar": false, "nearest_neighbours_Å": {"Ce–Rh": 2.78}, "neighbours": {"Ce1": "6 Rh at 3.02 Å and 8 Ce (6 at 3.45 and 2 at 3.47 Å)", "Ce2": "6 Rh (3 at 2.89 and 3 at 3.13 Å) and 4 Ce (1 at 3.47 and 3 at 3.58 Å)", "Ce3": "5 Rh at 2.78 to 3.28 Å and 11 Ce at 3.45 to 4.07 Å", "Rh": "8 Ce at 2.78 to 3.28 Å and 1 Rh at 3.02 Å"}, "lowest_mixture_of_other_formulas": [{"formula": "Ce4Rh3", "space_group": "I-43d", "share_of_atoms": 0.778, "formation_energy_eV_per_atom": -0.693, "structure_is_by_analogy": true}, {"formula": "Ce7Rh3", "space_group": "P6_3mc", "share_of_atoms": 0.222, "formation_energy_eV_per_atom": -0.487, "structure_is_from": "the Materials Project"}], "energy_above_that_mixture_meV_per_atom": 15}, "notes_on_the_results": {"notes": ["DFT reaches this structure both by itself and after a learned potential has taken the relaxation's first steps. No distortion of lower symmetry was looked for, except any that an order of spins or orbitals brings, so the crystal may be unstable against one.", "The relaxed crystal is itself among the listed phases, one from the Materials Project, and the Materials Project or the COD lists a sample in its space group.", "The magnetic order is undecided, since the lowest states are too close to rank with confidence."]}, "run_times": {"relaxation_and_ground_state": ["r²SCAN single point, 2 runs (15 atoms, spin-polarised): 4.5 min (32 k-points) and 20 min (3×3×3 k-mesh) on 4 vCPUs (AMD EPYC).", "r²SCAN single point, 27 runs: from 50 s (15 atoms, 162 k-points, light settings) to 3.2 h (15 atoms, 162 k-points, spin-polarised, light settings) on 16 vCPUs (AMD EPYC), summing to 14 h.", "r²SCAN single point, 29 runs (15 atoms, spin-polarised): from 15 min to 37 min (both of those: 162 k-points, light settings) on 32 vCPUs (AMD EPYC), summing to 12 h.", "r²SCAN relaxation, 4 runs (spin-polarised): from 13 min (15 atoms, 5×5×5 k-mesh, 9 steps) to 99 min (15 atoms, 5×5×5 k-mesh, 17 steps) on 16 vCPUs (AMD EPYC), summing to 2.8 h.", "r²SCAN relaxation, 4 runs (spin-polarised): from 74 min (30 atoms, 81 k-points, 8 steps) to 2.8 h (15 atoms, 400 k-points, 8 steps) on 32 vCPUs (AMD EPYC), summing to 7.7 h.", "r²SCAN relaxation, with its SCF unconverged, 5 runs (spin-polarised): from 3.1 min (15 atoms, 50 k-points) to 14 min (15 atoms, 400 k-points) on 16 vCPUs (AMD EPYC), summing to 39 min.", "r²SCAN single point, 6 runs (spin-polarised): from 1.8 min (15 atoms, 162 k-points, light settings) to 18 min (30 atoms, 108 k-points, light settings) on 16 vCPUs (AMD EPYC), summing to 34 min.", "r²SCAN single point, with its SCF unconverged, 10 runs (15 atoms, spin-polarised): from 7.5 min (324 k-points) to 3.4 h (162 k-points, light settings) on 16 vCPUs (AMD EPYC), summing to 16 h.", "r²SCAN relaxation, 2 runs (15 atoms, 400 k-points, spin-polarised, 7 steps): 5.3 to 6.7 min each on 16 vCPUs (AMD EPYC).", "r²SCAN single point with band energies (30 atoms, 200 k-points, bands at 68 k-points, spin-polarised): 4.4 min on 16 vCPUs (AMD EPYC).", "Together these used 1177 vCPU-hours."]}}